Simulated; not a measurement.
{"material": "Mg(0001) on Re-ended ReB₂(0001) (rhenium diboride structure)", "family": "metal films on borides", "design": {"metal": "Mg(0001)", "substrate": "ReB2(0001):Re"}, "interface": "Mg(0001) on Re-ended ReB₂(0001) (rhenium diboride structure)", "metal_structure": "hcp", "model": "A clean film on a clean face, at 0 K. It is strained to a common cell with at least six of its atoms to a layer, and never to a smaller one or a multiple of that, even where the two lattices match, so it usually meets the face at many different sites. The work of adhesion is the work to part them, or twice the metal's surface energy if that is less. The contact angle follows from it by the Young–Dupré equation.", "method": "r²SCAN+rVV10 with PAW at 450 eV, in the DFT code. The learned potential PET-MAD searched for the face's reconstruction and the film's placing, and DFT relaxed the lowest that it found, with the ceramic's lower half held and the film's outer layers rigid. There is no dipole correction. Each material's crystal and surface energy, and an insulator's band edges, were calculated once beforehand, and aren't among this design's timed runs.", "check_against_measurements": {"summary": "The work of adhesion was compared with published wetting, mostly read at second hand (Samsonov 1973, Passerone 2006 and 2007, and others). Nearly all is of liquid drops, whose works were divided by 0.78, the median ratio of the liquids' measured tensions to the calculated surface energies. On 18 pairs, changes were 1.21 J/m² off, against 1.36 for predicting none. All 18 were calculated to wet fully, though 13 were measured at over 90°, perhaps on oxidised faces. Each value is then twice the metal's surface energy, whatever the substrate. With one disputed pair, Cu on TiB₂, the method is no better than predicting no change. The height is unchecked. Those pairs are all on TiB₂, ZrB₂ and HfB₂, so the other borides are unchecked, as are films of Sb, Bi and compounds.", "properties": {"work of adhesion": {"bar": "missed, with an error in a change of 1.21 J/m² where at most 0.45 was allowed, and 55% of signs right where 80% were needed", "least_change_taken_as_resolved": "1.3 J/m²"}}}, "known_limit": "The work to part is the strained film's, while the metal's surface energy is the unstrained one. The contact angle, the cap on the work of adhesion and any interface energy therefore mix the two, and may be biased where the strain changes the film's area by over 5%, as it does in this cell. The size of that bias wasn't calculated.", "warnings": ["This face's ending names its highest atoms, or an ionic crystal's highest cation, which needn't make up its whole outer plane."], "work_of_adhesion_J_per_m2": 1.33, "work_to_part_J_per_m2": 2.66, "work_to_part_before_sides_relax_J_per_m2": 2.89, "work_to_part_by_PET_MAD_J_per_m2": 3.03, "given_back_as_sides_relax_J_per_m2": {"film": 0.14, "ceramic": 0.09}, "contact_angle_degrees": 0, "metal_surface_energy_J_per_m2": 0.66, "ceramic_surface_energy_mean_of_both_faces_J_per_m2": 4.27, "first_layer_above_highest_ceramic_atom_angstrom": 2.39, "first_layer_to_nearest_ceramic_atom": {"Mg–Re": {"least_angstrom": 2.72, "mean_angstrom": 2.78, "film_atoms": 7, "film_atoms_near_the_least": 7, "near_means_within_angstrom": 0.35}, "Mg–B": {"least_angstrom": 3.84, "mean_angstrom": 3.92, "film_atoms": 7, "film_atoms_near_the_least": 7, "near_means_within_angstrom": 0.35}}, "in_the_top_angstrom_of_a_cell_of_the_bare_face": "1 Re", "area_angstrom2": 65.4, "film_principal_strains": [0.0318, 0.0318], "angle_as_laid_between_film_shortest_in_plane_bond_and_face_shortest_repeat_degrees": 19.1, "k_mesh": [4, 4, 1], "crystals": ["ReB₂ is indexed in P63/mmc, with a = 2.897 Å, c = 7.457 Å, as DFT relaxed it. It started from the Crystallography Open Database's entry 2310090, which PET-MAD relaxed first."], "structure_relaxed_by_PET_MAD": {"cell_angstrom": [[-4.346, -7.527, 0.0], [8.692, 0.0, 0.0], [0.0, 0.0, 33.899]], "elements": ["Re", "Re", "Re", "Re", "Re", "Re", "Re", "Re", "Re", "B", "B", "B", "B", "B", "B", "B", "B", "B", "B", "B", "B", "B", "B", "B", "B", "B", "B", "Re", "Re", "Re", "Re", "Re", "Re", "Re", "Re", "Re", "B", "B", "B", "B", "B", "B", "B", "B", "B", "B", "B", "B", "B", "B", "B", "B", "B", "B", "Re", "Re", "Re", "Re", "Re", "Re", "Re", "Re", "Re", "B", "B", "B", "B", "B", "B", "B", "B", "B", "B", "B", "B", "B", "B", "B", "B", "B", "B", "Re", "Re", "Re", "Re", "Re", "Re", "Re", "Re", "Re", "B", "B", "B", "B", "B", "B", "B", "B", "B", "B", "B", "B", "B", "B", "B", "B", "B", "B", "Mg", "Mg", "Mg", "Mg", "Mg", "Mg", "Mg", "Mg", "Mg", "Mg", "Mg", "Mg", "Mg", "Mg", "Mg", "Mg", "Mg", "Mg", "Mg", "Mg", "Mg", "Mg", "Mg", "Mg", "Mg", "Mg", "Mg", "Mg"], "positions_angstrom": [[7.276, -0.799, 18.315], [1.543, -0.838, 18.276], [4.359, -0.89, 18.316], [5.759, -3.346, 18.295], [-0.062, -3.27, 18.278], [2.855, -3.44, 18.28], [4.36, -5.89, 18.298], [-1.436, -5.831, 18.295], [1.392, -5.845, 18.317], [5.813, -1.672, 16.869], [0.019, -1.637, 16.862], [2.92, -1.718, 16.863], [4.338, -4.205, 16.863], [-1.464, -4.174, 16.862], [1.398, -4.186, 16.865], [2.879, -6.677, 16.87], [-2.883, -6.694, 16.863], [-0.011, -6.716, 16.87], [7.245, -0.826, 16.15], [1.462, -0.839, 16.141], [4.352, -0.849, 16.15], [5.787, -3.348, 16.144], [-0.012, -3.334, 16.143], [2.887, -3.364, 16.142], [4.345, -5.863, 16.146], [-1.449, -5.854, 16.144], [1.432, -5.859, 16.151], [5.798, -1.674, 14.632], [0.002, -1.668, 14.628], [2.901, -1.682, 14.629], [4.344, -4.188, 14.627], [-1.452, -4.181, 14.627], [1.439, -4.185, 14.629], [2.894, -6.69, 14.633], [-2.895, -6.693, 14.627], [-0.003, -6.697, 14.633], [7.242, -0.836, 13.112], [1.45, -0.839, 13.111], [4.345, -0.84, 13.112], [5.792, -3.347, 13.111], [-0.003, -3.345, 13.111], [2.894, -3.35, 13.111], [4.344, -5.858, 13.111], [-1.45, -5.856, 13.111], [1.444, -5.856, 13.113], [5.793, -1.674, 12.398], [-0.002, -1.673, 12.396], [2.896, -1.675, 12.396], [4.344, -4.183, 12.396], [-1.451, -4.182, 12.396], [1.446, -4.183, 12.397], [2.895, -6.692, 12.398], [-2.899, -6.692, 12.396], [-0.002, -6.693, 12.398], [7.243, -0.836, 10.878], [1.449, -0.836, 10.878], [4.346, -0.836, 10.878], [5.794, -3.346, 10.878], [0.0, -3.346, 10.878], [2.897, -3.346, 10.878], [4.346, -5.855, 10.878], [-1.449, -5.855, 10.878], [1.449, -5.855, 10.878], [5.795, -1.673, 9.368], [0.0, -1.673, 9.368], [2.898, -1.673, 9.368], [4.346, -4.182, 9.368], [-1.448, -4.182, 9.368], [1.449, -4.182, 9.368], [2.898, -6.691, 9.368], [-2.897, -6.691, 9.368], [0.0, -6.691, 9.368], [7.244, -0.837, 8.676], [1.449, -0.837, 8.676], [4.346, -0.837, 8.676], [5.795, -3.346, 8.676], [0.0, -3.346, 8.676], [2.898, -3.346, 8.676], [4.346, -5.855, 8.676], [-1.448, -5.855, 8.676], [1.449, -5.855, 8.676], [5.795, -1.673, 7.167], [0.001, -1.673, 7.167], [2.898, -1.673, 7.167], [4.347, -4.182, 7.167], [-1.448, -4.182, 7.167], [1.45, -4.182, 7.167], [2.898, -6.692, 7.167], [-2.896, -6.692, 7.167], [0.001, -6.692, 7.167], [5.795, -0.001, 5.5], [0.001, -0.001, 5.5], [2.898, -0.001, 5.5], [4.347, -2.51, 5.5], [-1.448, -2.51, 5.5], [1.45, -2.51, 5.5], [2.898, -5.019, 5.5], [-2.896, -5.019, 5.5], [0.001, -5.019, 5.5], [4.347, -0.837, 5.547], [7.244, -0.837, 5.547], [1.45, -0.837, 5.547], [2.898, -3.346, 5.547], [5.796, -3.346, 5.547], [0.001, -3.346, 5.547], [1.45, -5.856, 5.547], [4.347, -5.856, 5.547], [-1.448, -5.856, 5.547], [10.571, -9.373, 20.679], [4.724, -8.474, 20.713], [7.628, -9.845, 20.706], [1.448, -12.538, 20.623], [5.036, -11.698, 20.714], [7.17, -13.736, 20.682], [8.327, -6.963, 20.679], [8.894, -8.907, 23.316], [11.954, -7.885, 23.317], [5.782, -10.015, 23.299], [8.266, -12.107, 23.196], [2.736, -11.13, 23.199], [5.195, -13.268, 23.318], [6.354, -6.824, 23.2], [10.749, -9.302, 25.836], [5.162, -8.227, 25.836], [7.645, -10.378, 25.836], [1.436, -12.528, 25.836], [4.541, -11.453, 25.836], [7.024, -13.604, 25.836], [8.266, -7.152, 25.836], [8.886, -8.944, 28.399], [11.991, -7.869, 28.399], [5.782, -10.019, 28.399], [8.266, -12.17, 28.399], [2.678, -11.095, 28.399], [5.162, -13.245, 28.399], [6.403, -6.793, 28.399]]}, "structure_relaxed_by_DFT": {"cell_angstrom": [[-4.346, -7.527, 0.0], [8.692, 0.0, 0.0], [0.0, 0.0, 33.899]], "elements": ["Re", "Re", "Re", "Re", "Re", "Re", "Re", "Re", "Re", "B", "B", "B", "B", "B", "B", "B", "B", "B", "B", "B", "B", "B", "B", "B", "B", "B", "B", "Re", "Re", "Re", "Re", "Re", "Re", "Re", "Re", "Re", "B", "B", "B", "B", "B", "B", "B", "B", "B", "B", "B", "B", "B", "B", "B", "B", "B", "B", "Re", "Re", "Re", "Re", "Re", "Re", "Re", "Re", "Re", "B", "B", "B", "B", "B", "B", "B", "B", "B", "B", "B", "B", "B", "B", "B", "B", "B", "B", "Re", "Re", "Re", "Re", "Re", "Re", "Re", "Re", "Re", "B", "B", "B", "B", "B", "B", "B", "B", "B", "B", "B", "B", "B", "B", "B", "B", "B", "B", "Mg", "Mg", "Mg", "Mg", "Mg", "Mg", "Mg", "Mg", "Mg", "Mg", "Mg", "Mg", "Mg", "Mg", "Mg", "Mg", "Mg", "Mg", "Mg", "Mg", "Mg", "Mg", "Mg", "Mg", "Mg", "Mg", "Mg", "Mg"], "positions_angstrom": [[7.285, -0.79, 18.29], [1.564, -0.816, 18.256], [4.36, -0.892, 18.291], [5.765, -3.349, 18.269], [-0.079, -3.252, 18.255], [2.862, -3.458, 18.256], [4.367, -5.879, 18.27], [-1.438, -5.822, 18.271], [1.389, -5.831, 18.291], [5.822, -1.666, 16.853], [0.031, -1.621, 16.847], [2.925, -1.724, 16.848], [4.342, -4.198, 16.841], [-1.46, -4.168, 16.842], [1.391, -4.175, 16.848], [2.878, -6.666, 16.853], [-2.879, -6.687, 16.843], [-0.01, -6.715, 16.854], [7.249, -0.817, 16.132], [1.473, -0.838, 16.128], [4.357, -0.849, 16.133], [5.786, -3.341, 16.127], [-0.011, -3.322, 16.127], [2.884, -3.365, 16.128], [4.348, -5.863, 16.127], [-1.443, -5.848, 16.128], [1.43, -5.856, 16.133], [5.803, -1.67, 14.607], [0.007, -1.657, 14.604], [2.907, -1.684, 14.604], [4.346, -4.187, 14.601], [-1.453, -4.177, 14.601], [1.434, -4.182, 14.604], [2.893, -6.683, 14.606], [-2.891, -6.688, 14.601], [-0.003, -6.697, 14.607], [7.245, -0.832, 13.1], [1.454, -0.836, 13.101], [4.348, -0.839, 13.1], [5.794, -3.344, 13.099], [-0.002, -3.34, 13.101], [2.895, -3.35, 13.101], [4.347, -5.855, 13.099], [-1.448, -5.853, 13.099], [1.445, -5.854, 13.1], [5.798, -1.671, 12.374], [0.002, -1.669, 12.372], [2.9, -1.675, 12.372], [4.346, -4.182, 12.37], [-1.448, -4.18, 12.37], [1.446, -4.181, 12.372], [2.897, -6.688, 12.373], [-2.895, -6.691, 12.37], [0.0, -6.692, 12.374], [7.243, -0.836, 10.878], [1.449, -0.836, 10.878], [4.346, -0.836, 10.878], [5.794, -3.346, 10.878], [0.0, -3.346, 10.878], [2.897, -3.346, 10.878], [4.346, -5.855, 10.878], [-1.449, -5.855, 10.878], [1.449, -5.855, 10.878], [5.795, -1.673, 9.368], [0.0, -1.673, 9.368], [2.898, -1.673, 9.368], [4.346, -4.182, 9.368], [-1.448, -4.182, 9.368], [1.449, -4.182, 9.368], [2.898, -6.691, 9.368], [-2.897, -6.691, 9.368], [0.0, -6.691, 9.368], [7.244, -0.837, 8.676], [1.449, -0.837, 8.676], [4.346, -0.837, 8.676], [5.795, -3.346, 8.676], [0.0, -3.346, 8.676], [2.898, -3.346, 8.676], [4.346, -5.855, 8.676], [-1.448, -5.855, 8.676], [1.449, -5.855, 8.676], [5.795, -1.673, 7.167], [0.001, -1.673, 7.167], [2.898, -1.673, 7.167], [4.347, -4.182, 7.167], [-1.448, -4.182, 7.167], [1.45, -4.182, 7.167], [2.898, -6.692, 7.167], [-2.896, -6.692, 7.167], [0.001, -6.692, 7.167], [5.795, -0.001, 5.5], [0.001, -0.001, 5.5], [2.898, -0.001, 5.5], [4.347, -2.51, 5.5], [-1.448, -2.51, 5.5], [1.45, -2.51, 5.5], [2.898, -5.019, 5.5], [-2.896, -5.019, 5.5], [0.001, -5.019, 5.5], [4.347, -0.837, 5.547], [7.244, -0.837, 5.547], [1.45, -0.837, 5.547], [2.898, -3.346, 5.547], [5.796, -3.346, 5.547], [0.001, -3.346, 5.547], [1.45, -5.856, 5.547], [4.347, -5.856, 5.547], [-1.448, -5.856, 5.547], [10.556, -9.342, 20.667], [4.726, -8.497, 20.707], [7.632, -9.862, 20.704], [1.447, -12.538, 20.632], [5.002, -11.704, 20.708], [7.16, -13.757, 20.667], [8.351, -6.972, 20.667], [8.907, -8.901, 23.312], [11.951, -7.868, 23.314], [5.786, -10.016, 23.281], [8.265, -12.108, 23.181], [2.736, -11.117, 23.181], [5.191, -13.276, 23.316], [6.361, -6.825, 23.183], [10.752, -9.303, 25.814], [5.165, -8.228, 25.814], [7.648, -10.379, 25.814], [1.44, -12.529, 25.814], [4.544, -11.454, 25.814], [7.028, -13.604, 25.814], [8.269, -7.153, 25.814], [8.89, -8.945, 28.377], [11.994, -7.87, 28.377], [5.786, -10.02, 28.377], [8.269, -12.171, 28.377], [2.682, -11.096, 28.377], [5.165, -13.246, 28.377], [6.407, -6.794, 28.377]]}, "work_of_adhesion_is_capped": "The calculated work to part is larger than the metal's own work of cohesion, so the work of adhesion is the latter. The work to part is the interface's, and a margin of under about 0.1 J/m² doesn't settle which would break first.", "run_times": ["search of a film's placings with PET-MAD (136 atoms): 51 s on 16 vCPUs (AMD EPYC).", "r²SCAN+rVV10 relaxation of a slab, 5 runs (28 to 136 atoms): 61 to 227 s each on 16 vCPUs (AMD EPYC, Intel Xeon)."]}